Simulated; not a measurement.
{"formula": "AgBi2InS5", "space_group": "Cmc2_1", "property": "Seebeck coefficient against doping and temperature", "of": {"carriers": "electrons"}, "method": {"name": "Boltzmann equation at a constant relaxation time, on HSE06's bands with spin–orbit coupling, as our own script fitted them to its levels and r²SCAN's", "program": "The DFT code and BoltzTraP2 26.3.1", "known_error": "In our tests on 16 doped crystals with gaps under 1 eV in r²SCAN, it missed 66 measured coefficients by 20 μV/K in the median, and nine in ten by under 70. Our checks add no k-points between the lines that a note describes, so a value can occasionally be off by several times what they show, above all where many bands cross near an edge, as in a supercell."}, "notes": ["Each mass is that of one parabolic band with as many electrons and the same conductivity or Seebeck coefficient.", "The values without an axis are for grains of all orientations side by side.", "While one sign of carrier conducts, the coefficient depends on how the relaxation time changes with energy, and not on its length. The second set of values has scattering in proportion to the density of states, which in doped crystals missed measurements by more, nearly always falling short, and sometimes had the wrong sign.", "Doping only moves the Fermi level in the static crystal's bands, which is crude at 10²¹ per cm³. Phonon drag and polarons are left out, and whether the crystal can be so doped or so heated isn't calculated.", "The remaining notes are on the crystal's structure and ground state.", "r²SCAN puts Cu's and Ag's filled d levels too high, so such a compound's gap is typically 0.6 to 1.1 eV too narrow, and can close.", "With spin–orbit coupling a gap in r²SCAN is usually too narrow, so it needn't be nearer the real one than the gap without."], "structure": {"cell": {"a": 3.923, "b": 17.691, "c": 12.714}, "sites": [["Ag", "4a", 0, 0.0124, 0], ["Bi", "4a", 0, 0.347, 0.2778], ["Bi", "4a", 0, 0.4047, 0.7338], ["In", "4a", 0, 0.2937, 0.9828], ["S", "4a", 0, 0.0033, 0.6972], ["S", "4a", 0, 0.1453, 0.924], ["S", "4a", 0, 0.2064, 0.329], ["S", "4a", 0, 0.2192, 0.6136], ["S", "4a", 0, 0.4347, 0.9328]], "relaxed_in": "r²SCAN", "starting_structure": "a calculated one from the Alexandria database"}, "values": {"net_doping_per_cm3": [1e+18, 1e+19, 1e+20, 1e+21], "seebeck_coefficient_microvolt_per_K": {"300 K": [-478, -284, -114, -49], "600 K": [-582, -385, -202, -80], "900 K": [-650, -452, -262, -104]}, "seebeck_coefficient_with_scattering_by_density_of_states_microvolt_per_K": {"300 K": [-426, -233, -66, 3], "600 K": [-510, -313, -125, -4], "900 K": [-567, -369, -177, -24]}, "seebeck_coefficient_by_axis_microvolt_per_K": {"a": {"300 K": [-484, -289, -119, -43], "600 K": [-589, -392, -208, -75], "900 K": [-653, -456, -264, -99]}, "b": {"300 K": [-448, -254, -98, -112], "600 K": [-586, -391, -224, -130], "900 K": [-685, -488, -303, -142]}, "c": {"300 K": [-472, -277, -99, null], "600 K": [-549, -352, -161, null], "900 K": [-611, -413, -222, null]}}, "conductivity_over_relaxation_time_1e18_per_ohm_m_s": {"300 K": [0.04, 0.39, 3.7, 22], "600 K": [0.033, 0.33, 3.0, 20], "900 K": [0.026, 0.26, 2.4, 17]}, "conductivity_over_relaxation_time_by_axis_1e18_per_ohm_m_s": {"a": {"300 K": [0.085, 0.84, 8.1, 55], "600 K": [0.074, 0.74, 7.0, 48], "900 K": [0.06, 0.6, 5.7, 40]}, "b": {"300 K": [0.01, 0.096, 0.72, 6.7], "600 K": [0.0072, 0.071, 0.64, 6.4], "900 K": [0.0063, 0.062, 0.6, 5.7]}, "c": {"300 K": [0.025, 0.24, 2.1, 4.2], "600 K": [0.018, 0.17, 1.5, null], "900 K": [0.012, 0.11, 1.0, null]}}, "undoped_seebeck_coefficient_microvolt_per_K": {"900 K": -245}, "undoped_seebeck_coefficient_with_scattering_by_density_of_states_microvolt_per_K": {"900 K": -498}, "undoped_seebeck_coefficient_by_axis_microvolt_per_K": {"a": {"900 K": -182}, "b": {"900 K": -364}, "c": {"900 K": -606}}, "undoped_conductivity_over_relaxation_time_1e18_per_ohm_m_s": {"900 K": 0.00057}, "undoped_conductivity_over_relaxation_time_by_axis_1e18_per_ohm_m_s": {"a": {"900 K": 0.0014}, "b": {"900 K": 0.00013}, "c": {"900 K": 0.0002}}, "undoped_carriers_of_each_sign_per_cm3": {"900 K": 1.4e+16}, "fermi_level_above_the_conduction_band_bottom_eV": {"300 K": [-0.08, -0.02, 0.08, 0.27], "600 K": [-0.22, -0.1, 0.04, 0.24], "900 K": [-0.4, -0.22, -0.03, 0.22]}, "conductivity_mass_in_electron_masses": {"300 K": [0.71, 0.71, 0.77, 1.3], "600 K": [0.85, 0.86, 0.92, 1.4], "900 K": [1.1, 1.1, 1.2, 1.7]}, "seebeck_mass_in_electron_masses": {"300 K": [0.89, 0.89, 0.91, 1.6], "600 K": [0.99, 1.0, 1.0, 1.4], "900 K": [1.1, 1.1, 1.2, 1.3]}, "highest_power_factor_over_relaxation_time_1e10_W_per_m_K2_s": {"300 K": 5.2, "600 K": 14, "900 K": 22}, "doping_at_that_power_factor_per_cm3": {"300 K": 1e+21, "600 K": 4e+20, "900 K": 4e+20}, "seebeck_coefficient_at_that_power_factor_microvolt_per_K": {"300 K": -49, "600 K": -117, "900 K": -157}, "with_a_coefficient_of_at_least_100_microvolt_per_K": {"highest_power_factor_over_relaxation_time_1e10_W_per_m_K2_s": {"300 K": 4.9}, "doping_at_that_power_factor_per_cm3": {"300 K": 7e+19}, "seebeck_coefficient_at_that_power_factor_microvolt_per_K": {"300 K": -140}}, "gap_of_these_bands_eV": 1.51}, "ground_state": {"method": "r²SCAN", "program": "dft", "energy_above_hull_meV_per_atom": 46, "magnetic_order": "none"}, "notes_on_the_results": {"notes": ["The bands are r²SCAN's, corrected by a fit to HSE06's own levels at 36 k-points. Near the edges the fit misses a point that is left out of it by about 3 meV, on average.", "The bands have a gap of 1.51 eV, against a gap of 0.97 eV in r²SCAN with spin–orbit coupling.", "The sums count the calculated bands' states within 1.2 eV of the band edges, with BoltzTraP2's limit on the Fermi function's argument (fd._FD_XMAX) set to 60. For the second set, our script finds the mean squared velocity at each energy in bins of 0.005 meV, on up to eight randomly shifted k-meshes.", "BoltzTraP2 interpolated the bands from 245 k-points that symmetry leaves distinct, and misses further points near the edges by about 2 meV. The crystal's lattice planes lie up to 12.7 Å apart, so each k-point near a band edge was put on a line of 12 across the zone, at right angles to those planes. As a check, the sums were repeated with lines of half as many, and with a Fourier series that is smoother from one line to the next, each time with other random shifts. That changes the given tables of Seebeck coefficients and conductivities by 5% or less, with a coefficient's size taken as at least 86 μV/K and at most 500. Any that it changes by over 5%, or doesn't give, is null, as is an axis's coefficient wherever its conductivity is. So is any mass or power factor that rests on one, or itself changes by over 10%, or whose best doping isn't settled.", "The undoped values hang on the gap, and the coefficient above all on the assumption that electrons and holes have the same relaxation time. At 900 K they hold only for a perfect crystal, since a real one's defects can outnumber so few carriers. At 300 and 600 K so few carriers cross the gap that they aren't given.", "The highest power factor is sought among the dopings of 10¹⁷ to 10²¹ per cm³ that give the coefficient the carriers' own sign, and leave the Fermi level within 0.5 eV of the gap. At 300 K its coefficient is under 100 μV/K in size, so the carriers' own conduction of heat would leave a poor thermoelectric."]}, "run_times": {"this_property": ["r²SCAN+SOC single point with band energies, 4 runs (18 atoms, 24 k-points): from 20 s (bands at 6 k-points) to 48 s (bands at 65 k-points) on 16 vCPUs, summing to 2.5 min.", "Gaussian-process model of a hybrid's correction to the bands, 3 runs: 2 s each on 4 vCPUs (AMD EPYC), summing to 6 s.", "HSE06+SOC single point with band energies, 3 runs (18 atoms, 10 k-points, light settings): from 95 s (bands at 9 k-points) to 1.7 min (bands at 12 k-points) on 32 vCPUs (AMD EPYC), summing to 5.0 min.", "r²SCAN+SOC single point with band energies, 2 runs (18 atoms, 24 k-points): 1.8 min (bands at 65 k-points) and 2.0 min (bands at 64 k-points) on 16 vCPUs (Intel Xeon).", "BoltzTraP2, band interpolation and Boltzmann transport, 3 runs (18 atoms, 30 bands): from 22 s (245 irreducible k-points) to 25 s (191 irreducible k-points) on 4 vCPUs (AMD EPYC), summing to 69 s.", "Together these used 4.4 vCPU-hours."]}}